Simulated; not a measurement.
{"formula": "GdScSi", "space_group": "I4/mmm", "property": "relaxed structure and formation energy", "method": {"name": "r²SCAN", "program": "dft", "known_error": "On alloys and other crystals with few anions or none in our tests, it missed measured formation enthalpies by 0.05 eV per atom and volumes by 1.5% on average. Its competing phases and elements may have used one too. Put on one zero, their energies agreed within 0.13 meV per atom in nine of ten, but about one magnetic run in fifty ended in another state."}, "notes": ["A learned potential took the relaxation's first steps, and DFT finished it. No distortion of lower symmetry was looked for, except any that an order of spins or orbitals brings, so the crystal may be unstable against one.", "The hull is built from a list of measured and predicted phases of these elements, in the same method. Most of those were relaxed by a learned potential and then loosely by DFT, which in a few left the potential's cell as it was.", "In our tests the cohesive energies of 22 transition metals missed by 0.4 eV per atom on average, and a compound carries its elements' errors in proportion.", "The states at the Fermi level are averaged over about 0.1 eV.", "Our list of phases has no other structure of this formula, so none was compared.", "r²SCAN can choose the wrong magnetic order in a metal."], "values": {"formation_energy_eV_per_atom": -0.731, "energy_above_hull_meV_per_atom": 0, "cohesive_energy_eV_per_atom": 4.97, "band_gap_eV": 0.0, "states_at_fermi_level_per_eV_per_atom": 0.45, "unenhanced_sommerfeld_coefficient_mJ_per_K2_per_mol_of_atoms": 1.06, "density_g_per_cm3": 5.49, "volume_Å3_per_atom": 23.2, "magnetic_order": "ferromagnetic", "kind_of_order_is_decided_in_this_method": true, "net_moment_μB_per_formula_unit": 8.06, "dimensions_of_bonding": 3, "is_polar": false, "nearest_neighbours_Å": {"Sc–Si": 2.87, "Gd–Si": 3.08}, "neighbours": {"Gd": "5 Si (1 at 3.08 and 4 at 3.11 Å), 4 Sc at 3.49 Å and 4 Gd at 3.73 Å", "Sc": "4 Si at 2.87 Å, 4 Sc at 2.99 Å and 4 Gd at 3.49 Å", "Si": "4 Sc at 2.87 Å and 5 Gd (1 at 3.08 and 4 at 3.11 Å)"}, "shortest_distances_of_other_pairs_Å": {"Si–Si": 3.87}, "lowest_mixture_of_other_formulas": [{"formula": "Sc5Si3", "space_group": "P6_3/mcm", "share_of_atoms": 0.533, "formation_energy_eV_per_atom": -0.81, "structure_is_from": "the Materials Project"}, {"formula": "Gd5Si3", "space_group": "I4/mcm", "share_of_atoms": 0.356, "formation_energy_eV_per_atom": -0.737, "structure_is_by_analogy": true}, {"formula": "Gd", "share_of_atoms": 0.111}], "energy_above_that_mixture_meV_per_atom": -37}, "structure": {"cell": {"a": 4.225, "c": 15.597}, "sites": [["Gd", "4e", 0, 0, 0.1784], ["Sc", "4c", 0, 0.5, 0], ["Si", "4e", 0, 0, 0.3759]], "relaxed_in": "r²SCAN", "before_relaxation": {"source": "a calculated one from the Materials Project", "space_group": "I4/mmm", "cell": {"a": 4.228, "c": 15.584}, "sites": [["Gd", "4e", 0, 0, 0.1782], ["Sc", "4c", 0, 0.5, 0], ["Si", "4e", 0, 0, 0.3755]]}}, "measured": ["The measured magnetic order is ferromagnetic, from magnetisation measurements (Couillaud et al., Intermetallics, 2011).", "The measured Curie temperature is 354 K, from magnetisation measurements (Couillaud et al., Intermetallics, 2011).", "A real order can be non-collinear, or repeat over a longer distance than any of the few arrangements that are calculated."], "notes_on_the_results": {"notes": ["The formation energy is relative to ferromagnetic hcp Gd, hcp Sc (ferromagnetic in r²SCAN, unlike the real metal; the moments lower it by about 40 meV per atom) and diamond Si.", "The Gd₅Si₃ in the mixture lies 9 meV per atom below a measured form, which is in space group P6_3/mcm (COD 1533596).", "The relaxed crystal is itself among the listed phases, one from the Materials Project, and the Materials Project or the COD lists a sample in its space group."]}, "run_times": {"relaxation_and_ground_state": ["r²SCAN single point, 8 runs (spin-polarised): from 7 s (6 atoms, 64 k-points) to 26 s (6 atoms, 400 k-points, light settings) on 4 vCPUs, summing to 2.3 min.", "r²SCAN single point, 5 runs (spin-polarised): from 22 s (12 atoms, 200 k-points, light settings) to 48 s (24 atoms, 144 k-points, light settings) on 16 vCPUs, summing to 2.7 min.", "r²SCAN relaxation, 2 runs (spin-polarised): 9 s (6 atoms, 400 k-points, 6 steps) and 46 s (12 atoms, 243 k-points, 8 steps) on 16 vCPUs (AMD EPYC).", "r²SCAN single point (12 atoms, 200 k-points, spin-polarised, light settings): 13 s on 16 vCPUs (AMD EPYC).", "r²SCAN single point with band energies (6 atoms, 800 k-points, bands at 172 k-points, spin-polarised): 14 s on 16 vCPUs (AMD EPYC).", "Together these used 74 vCPU-minutes."]}}